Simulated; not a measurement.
{"material": "amorphous Ca₆₈Ti₂₀Mg₁₂", "nominal_atomic_percent": {"Ca": 68.0, "Mg": 12.0, "Ti": 20.0}, "how_its_cells_were_made": "The learned potential PET-MAD-S 1.6 cooled 6 melts of about 100 atoms (starting temperature 1400 to 1800 K) at 16 to 19 K/ps, with its pressure corrected to DFT's, to 45% of their starting temperature, and then to 300 K in a few ps. VASP, in r²SCAN at one k-point, without spin, then relaxed each glass's atoms and volume at 0 K. So fast a quench leaves more disorder than a real glass has, and the composition may really crystallise or unmix.", "caution": "Some of these results are doubtful; see the notes after them.", "cell": "Number 2 of 6. One cell's values scatter about the glass's.", "atoms_in_the_cell": {"Ca": 68, "Mg": 12, "Ti": 20}, "structure": {"method": "A learned potential's quench, relaxed in r²SCAN by VASP.", "cubic_cell_side_angstrom": 15.3, "positions_angstrom": {"Ca": [[13.86, 2.27, 3.86], [1.42, 0.47, 10.6], [6.67, 5.28, 9.93], [7.88, 2.25, 11.99], [7.78, 3.6, 0.04], [1.22, 15.0, 4.82], [13.43, 5.9, 1.77], [13.1, 0.83, 7.37], [7.65, 2.58, 7.87], [7.55, 14.57, 6.48], [11.06, 9.88, 2.91], [13.7, 10.25, 0.41], [7.85, 6.51, 13.14], [10.21, 12.16, 14.93], [11.22, 0.49, 13.37], [6.81, 5.2, 5.43], [5.99, 12.03, 14.1], [3.37, 10.47, 8.73], [10.0, 0.35, 9.7], [1.06, 0.15, 1.14], [4.96, 0.39, 13.16], [2.04, 7.38, 1.91], [4.47, 8.54, 14.12], [13.24, 9.84, 7.37], [13.59, 12.59, 4.5], [2.0, 11.27, 5.48], [14.77, 8.93, 4.03], [13.65, 2.57, 11.35], [12.97, 14.24, 1.08], [10.92, 7.95, 14.95], [0.5, 5.47, 5.01], [9.72, 11.5, 5.75], [11.47, 4.61, 13.71], [0.1, 13.16, 8.18], [7.91, 8.52, 4.62], [7.91, 12.46, 2.76], [0.74, 7.66, 8.2], [3.83, 14.16, 7.8], [3.79, 7.98, 5.19], [11.59, 12.85, 8.18], [4.66, 14.06, 3.68], [1.39, 11.75, 1.91], [4.34, 4.4, 13.47], [7.79, 9.11, 0.85], [3.71, 7.37, 10.76], [7.89, 15.23, 0.31], [0.42, 5.49, 13.9], [1.43, 4.48, 10.51], [6.47, 8.38, 8.14], [4.53, 1.92, 5.7], [8.02, 11.73, 9.23], [5.62, 6.1, 1.8], [4.47, 2.24, 9.84], [13.51, 4.7, 7.86], [7.65, 2.01, 3.58], [1.39, 3.74, 1.69], [10.39, 4.49, 10.02], [9.5, 5.78, 2.51], [11.63, 7.08, 5.45], [10.67, 14.98, 4.34], [4.52, 1.89, 1.37], [1.19, 2.39, 7.31], [8.71, 10.01, 12.36], [10.54, 3.48, 5.72], [4.64, 10.34, 2.27], [3.72, 5.2, 7.54], [5.85, 11.31, 5.91], [10.99, 2.36, 1.55]], "Mg": [[8.19, 13.98, 12.36], [3.83, 13.68, 0.5], [1.24, 8.93, 14.39], [13.65, 5.98, 10.97], [3.61, 4.63, 4.03], [3.66, 13.01, 11.32], [5.49, 10.2, 11.26], [1.64, 2.14, 13.61], [6.46, 14.82, 9.96], [10.74, 12.69, 11.46], [14.0, 2.43, 15.11], [13.31, 14.66, 10.65]], "Ti": [[0.62, 8.08, 11.58], [13.68, 7.93, 13.11], [14.94, 10.48, 12.64], [12.13, 10.1, 12.6], [10.97, 9.77, 9.89], [11.25, 7.68, 11.62], [9.16, 6.41, 7.6], [0.64, 12.81, 11.87], [14.83, 15.13, 13.29], [2.45, 11.7, 13.85], [11.48, 7.31, 8.86], [2.05, 14.42, 13.55], [9.12, 7.69, 9.93], [9.72, 8.91, 7.6], [2.41, 10.24, 11.87], [0.11, 12.85, 14.5], [13.5, 8.95, 10.62], [13.45, 11.74, 10.74], [13.29, 12.86, 13.07], [0.44, 10.48, 10.09]]}}, "density": {"method": "The volume that VASP's r²SCAN gave after the learned potential's quench.", "known_error": "Against 31 measured amorphous metals it was 3% high on average, and its root-mean-square error in a change was 9%.", "g_per_cm3": 1.84}, "resistivity": {"method": "Calculated by the Kubo–Greenwood formula, in r²SCAN without spin, by our plane-wave PAW DFT code, at 500 eV on a shifted 3×3×3 mesh. The formula's delta function is broadened to a half-width of 0.1 eV at 1/e of its height. The conductivity is averaged over the axes. The structure is VASP's relaxed one, with no thermal motion, so the temperature enters only by the Fermi function. Spin–orbit coupling, localisation beyond the cell, and a real sample's impurities, voids and surfaces are left out.", "known_error": "It narrowly missed our bar on 93 measured amorphous metals with under 40% of Mn, Fe and Co. It was about 10% low on average, and the root-mean-square error of the logarithm was 26% (32% among films), against 53% for one constant. By a split made afterwards, the 71 that are based on transition metals give 21% against 28%, with 83% of clearly different pairs in the right order, where our bar is 85%. All ten that measure over 300 µΩ cm came out at 0.4 to 0.7 of that. Only one of the 93 held nitrogen, and none was a boride or phosphide of an early transition metal.", "cautions": ["Some of these results are doubtful; see the notes after them."], "at_300_k_microohm_cm": 101.0, "at_other_broadenings_microohm_cm": {"0.05 eV": 96.6, "0.2 eV": 112.0, "0.4 eV": 150.0}, "notes_on_the_results": {"cautions": ["In this cell, the program found no broadening at which the conductivity is level at 300 K.", "Among the checked alloys that were calculated at 100 to 200 µΩ cm, one constant did as well as this method (22%), so a small difference from another such alloy may not be real."]}}, "density_of_states": {"method": "Our sums over the same levels, in r²SCAN without spin, by our plane-wave PAW DFT code, each broadened by exp(−x²/s²) with s = 0.15 eV, and counting both spins.", "known_error": "It wasn't checked against measurements. A measured Sommerfeld coefficient is larger than the bare one, by the electrons' coupling to vibrations and spins.", "at_the_fermi_level_per_ev_and_atom": 1.2}, "notes_on_the_results": {"caution": ["Some or all of this alloy's cells have partly unmixed, into domains about as wide as a cell. So the values can depend on the cell's size, and needn't be a uniform glass's."]}, "run_times": ["r²SCAN ground state and Kubo–Greenwood sums in our DFT code (100 atoms): 610 s on 16 vCPUs (AMD EPYC)."]}